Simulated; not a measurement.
{"formula": "Au14ZnSn", "space_group": "P4/mmm", "property": "orbital make-up of the electronic states", "method": {"name": "r²SCAN, with Löwdin's projections of the states", "program": "our DFT code", "known_error": "In our tests on 61 crystals, our DFT code and VASP agreed within 0.05 eV on a centre and 1 point on a share nine times in ten, but another choice of orbitals often changes a share by 10 to 60% of itself, and typically moves a centre by 0.1 eV, or by 0.3 for an early metal's d and 0.7 for a metal's p."}, "notes": ["Our DFT code projects the states on free atoms' orbitals, made orthogonal by Löwdin's method, and our own script averages over energy, so counts and shares are approximate.", "A shell's centre is the mean energy of the middle 80% of its filled states, over all its element's atoms, and its marks are the means around their 10% and 90% points. Its count includes its share of the bonds, so a formally empty shell has one too.", "In our tests against measurement (in arXiv:1505.05245 and arXiv:2007.11150), r²SCAN put the d states of Zn and Cd 1.6 to 3.2 eV too high.", "Energies are from the Fermi level, and states are counted down to −12 eV, or −17 for Zn 3d, Sn 5s and Sn 5p. A shell may have gaps between its marks, so its centre is a mean and needn't be a level. Weight in a distant band can pull a mark far out, and the centre too.", "Densities of states are of both spins, and are converged to about 5%, except beside narrow peaks and in dips. Those at the Fermi level are averaged over about 0.1 eV, so beside a steep edge they take in its tail.", "These states are calculated without spin–orbit coupling, which would split Au 5d and Sn 5p."], "caution": "Some of these results are doubtful; see the notes after them.", "values": {"filled_shells": {"Au 5d": {"electrons_per_atom": 9.8, "centre_eV": -4.48, "lower_mark_eV": -6.5, "upper_mark_eV": -2.5}, "Zn 3d": {"electrons_per_atom": 10.0, "centre_eV": -7.81, "lower_mark_eV": -7.9, "upper_mark_eV": -6.9}, "Sn 5s": {"electrons_per_atom": 1.6, "centre_eV": -7.82, "lower_mark_eV": -10.5, "upper_mark_eV": -1.4}, "Sn 5p": {"electrons_per_atom": 3.0, "centre_eV": -4.51, "lower_mark_eV": -7.8, "upper_mark_eV": -0.5}}, "states_at_the_fermi_level_per_eV_per_atom": 0.3, "mean_states_per_eV_per_atom_in_ranges_from_the_fermi_level": {"−1.5 to 0 eV": 0.29, "−0.3 to 0 eV": 0.31, "0 to 0.3 eV": 0.27, "0 to 1.5 eV": 0.28}, "shares_at_the_fermi_level_percent": {"Au 5d": 28, "Sn 5p": 9, "Sn 5s": 4, "the rest": 60}, "states_at_the_fermi_level_per_eV_per_atom_of_its_element": {"Au 5d": 0.094, "Zn 3d": 0.004, "Sn 5s": 0.17, "Sn 5p": 0.44}}, "structure": {"cell": {"a": 5.853, "c": 8.243}, "sites": [["Au", "1a", 0, 0, 0], ["Au", "1c", 0.5, 0.5, 0], ["Au", "2e", 0, 0.5, 0.5], ["Au", "2f", 0, 0.5, 0], ["Au", "8r", 0.2455, 0.2455, 0.2522], ["Zn", "1b", 0, 0, 0.5], ["Sn", "1d", 0.5, 0.5, 0.5]], "relaxed_in": "r²SCAN", "starting_structure": "a calculated one from the Alexandria database"}, "ground_state": {"method": "r²SCAN", "program": "our DFT code", "energy_above_hull_meV_per_atom": 35, "magnetic_order": "none"}, "notes_on_the_results": {"notes": ["Within 1.5 eV of the Fermi level the density of states, per eV and atom and averaged over about 0.1 eV, is highest (0.35) at −0.40 eV. Within 1.5 eV of the Fermi level it is lowest (0.18) at −1.00 eV.", "The rest of the states lies in shells that aren't named, such as most elements' outer s, or in no orbital, as between the atoms. At the Fermi level it is so large that the named shells are a poor description. Most metals' empty p shells aren't projected on, so their neighbours' counts and shares take in part of that weight."]}, "run_times": {"this_property": ["Our DFT code, r²SCAN single point with density of states (16 atoms, 180 k-points, 968-point k-mesh for the density of states): 63 s on 16 vCPUs (Intel Xeon)."]}}